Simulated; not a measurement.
{"formula": "MoO(PO4)", "space_group": "P4/n", "property": "shifts of the vibrations at Γ with pressure", "method": {"name": "harmonic modes at Γ, from force constants by displacements in r²SCAN+U+rVV10, in cells with 2% less and more volume, with the shape and atoms relaxed, in the same magnetic order", "program": "The DFT code, with our own scripts for the modes and their slopes", "known_error": "We haven't tested a magnet's slopes against measurement, but in 14 insulators without moments, half of 62 measured slopes, all under 10 cm⁻¹ per GPa, were met within 0.4."}, "notes": ["A Grüneisen parameter is −d ln ν/d ln V, and a slope is that times the frequency over the bulk modulus, both at zero pressure and 0 K.", "In our tests, two codes' Grüneisen parameters differed by up to 0.15 for lines above 170 cm⁻¹, and mostly by up to 0.4 for those from 90 to 150, and none under 90 was compared. For a line near 90 cm⁻¹ that pressure softens fast, they were −5.9 and −4.4.", "Polar modes are taken at their transverse frequencies.", "The remaining notes are on the crystal's structure and ground state.", "r²SCAN+U+rVV10 can choose the wrong magnetic order, or give one to a crystal that really has none.", "A U can give moments to a compound with one d electron that really has none, as it does the metal SrVO₃, and VO₂, whose ions really pair."], "caution": "The crystal's structure or ground state is in some doubt; see the notes after the results.", "structure": {"origin_choice": 2, "cell": {"a": 6.181, "c": 4.162}, "sites": [["Mo", "2c", 0.25, 0.25, 0.3081], ["P", "2a", 0.25, 0.75, 0], ["O", "2c", 0.25, 0.25, 0.7127], ["O", "8g", 0.0578, 0.6863, 0.788]], "relaxed_in": "r²SCAN+U+rVV10 (U = 2.7 eV on Mo)", "starting_structure": "a calculated one from the Materials Project"}, "values": {"highest_mode_slope_cm-1_per_GPa": -0.1, "highest_mode_gruneisen_parameter": 0.0, "least_gruneisen_parameter_of_modes_from_50_cm-1": -0.59, "modes": [{"frequency_cm-1": 133, "symmetry": "Eg", "allowed_in": "Raman", "gruneisen_parameter": 0.8, "slope_cm-1_per_GPa": 1.9, "kinetic_energy_and_motion": "Mo 55%, O 38%"}, {"frequency_cm-1": 152, "symmetry": "Ag", "allowed_in": "Raman", "gruneisen_parameter": 0.8, "slope_cm-1_per_GPa": 2.1, "kinetic_energy_and_motion": "Mo 70%, O 30%"}, {"frequency_cm-1": 182, "symmetry": "Bg", "allowed_in": "Raman", "gruneisen_parameter": 1.09, "slope_cm-1_per_GPa": 3.4, "kinetic_energy_and_motion": "O 71%, P 29%"}, {"frequency_cm-1": 216, "symmetry": "Eg", "allowed_in": "Raman", "gruneisen_parameter": 2.13, "slope_cm-1_per_GPa": 7.8, "kinetic_energy_and_motion": "O 92%"}, {"frequency_cm-1": 220, "symmetry": "Eu", "allowed_in": "infrared", "gruneisen_parameter": 0.74, "slope_cm-1_per_GPa": 2.8, "kinetic_energy_and_motion": "O 95%"}, {"frequency_cm-1": 249, "symmetry": "Ag", "allowed_in": "Raman", "gruneisen_parameter": 1.88, "slope_cm-1_per_GPa": 7.9, "kinetic_energy_and_motion": "O 83%, Mo 17%"}, {"frequency_cm-1": 255, "symmetry": "Au", "allowed_in": "infrared", "gruneisen_parameter": -0.03, "slope_cm-1_per_GPa": -0.1, "kinetic_energy_and_motion": "O 46%, Mo 40%"}, {"frequency_cm-1": 287, "symmetry": "Bu", "allowed_in": "neither Raman nor infrared", "gruneisen_parameter": 0.57, "slope_cm-1_per_GPa": 2.8, "kinetic_energy_and_motion": "O 100%"}, {"frequency_cm-1": 289, "symmetry": "Eu", "allowed_in": "infrared", "gruneisen_parameter": 1.14, "slope_cm-1_per_GPa": 5.6, "kinetic_energy_and_motion": "O 92%"}, {"frequency_cm-1": 297, "symmetry": "Eg", "allowed_in": "Raman", "gruneisen_parameter": 0.47, "slope_cm-1_per_GPa": 2.4, "kinetic_energy_and_motion": "O 79%"}, {"frequency_cm-1": 355, "symmetry": "Eg", "allowed_in": "Raman", "gruneisen_parameter": 0.45, "slope_cm-1_per_GPa": 2.7, "kinetic_energy_and_motion": "O 72%, Mo 20%"}, {"frequency_cm-1": 370, "symmetry": "Eu", "allowed_in": "infrared", "gruneisen_parameter": 0.36, "slope_cm-1_per_GPa": 2.3, "kinetic_energy_and_motion": "O 58%, Mo 34%"}, {"frequency_cm-1": 378, "symmetry": "Au", "allowed_in": "infrared", "gruneisen_parameter": 0.52, "slope_cm-1_per_GPa": 3.3, "kinetic_energy_and_motion": "O 96%"}, {"frequency_cm-1": 439, "symmetry": "Bu", "allowed_in": "neither Raman nor infrared", "gruneisen_parameter": 0.84, "slope_cm-1_per_GPa": 6.3, "kinetic_energy_and_motion": "O 100%"}, {"frequency_cm-1": 442, "symmetry": "Bg", "allowed_in": "Raman", "gruneisen_parameter": 0.3, "slope_cm-1_per_GPa": 2.3, "kinetic_energy_and_motion": "O 94%"}, {"frequency_cm-1": 455, "symmetry": "Ag", "allowed_in": "Raman", "gruneisen_parameter": 0.71, "slope_cm-1_per_GPa": 5.5, "kinetic_energy_and_motion": "O 100%"}, {"frequency_cm-1": 588, "symmetry": "Eu", "allowed_in": "infrared", "gruneisen_parameter": 0.33, "slope_cm-1_per_GPa": 3.3, "kinetic_energy_and_motion": "O 54%, P 36%"}, {"frequency_cm-1": 603, "symmetry": "Bg", "allowed_in": "Raman", "gruneisen_parameter": 0.21, "slope_cm-1_per_GPa": 2.1, "kinetic_energy_and_motion": "O 67%, P 33%"}, {"frequency_cm-1": 615, "symmetry": "Au", "allowed_in": "infrared", "gruneisen_parameter": 0.18, "slope_cm-1_per_GPa": 1.9, "kinetic_energy_and_motion": "O 62%, P 38%"}, {"frequency_cm-1": 621, "symmetry": "Eg", "allowed_in": "Raman", "gruneisen_parameter": 0.38, "slope_cm-1_per_GPa": 4.0, "kinetic_energy_and_motion": "O 60%, P 27%"}, {"frequency_cm-1": 916, "symmetry": "Au", "allowed_in": "infrared", "gruneisen_parameter": -0.56, "slope_cm-1_per_GPa": -8.7, "kinetic_energy_and_motion": "O 87%"}, {"frequency_cm-1": 917, "symmetry": "Ag", "allowed_in": "Raman", "gruneisen_parameter": -0.59, "slope_cm-1_per_GPa": -9.2, "kinetic_energy_and_motion": "O 87%"}, {"frequency_cm-1": 1003, "symmetry": "Eu", "allowed_in": "infrared", "gruneisen_parameter": 0.11, "slope_cm-1_per_GPa": 1.9, "kinetic_energy_and_motion": "O 63%, P 37%; stretches P–O"}, {"frequency_cm-1": 1014, "symmetry": "Eg", "allowed_in": "Raman", "gruneisen_parameter": 0.14, "slope_cm-1_per_GPa": 2.4, "kinetic_energy_and_motion": "O 60%, P 40%; stretches P–O"}, {"frequency_cm-1": 1022, "symmetry": "Bg", "allowed_in": "Raman", "gruneisen_parameter": 0.18, "slope_cm-1_per_GPa": 3.1, "kinetic_energy_and_motion": "O 69%, P 31%; stretches P–O"}, {"frequency_cm-1": 1057, "symmetry": "Bu", "allowed_in": "neither Raman nor infrared", "gruneisen_parameter": 0.02, "slope_cm-1_per_GPa": 0.4, "kinetic_energy_and_motion": "O 100%; stretches P–O"}, {"frequency_cm-1": 1073, "symmetry": "Ag", "allowed_in": "Raman", "gruneisen_parameter": -0.01, "slope_cm-1_per_GPa": -0.2, "kinetic_energy_and_motion": "O 100%; stretches P–O"}, {"frequency_cm-1": 1143, "symmetry": "Au", "allowed_in": "infrared", "gruneisen_parameter": 0.0, "slope_cm-1_per_GPa": -0.1, "kinetic_energy_and_motion": "O 72%, P 28%; stretches P–O"}], "bulk_modulus_GPa": 59, "percent_change_of_axes_for_1_percent_of_volume": {"a": 0.14, "c": 0.71}}, "ground_state": {"method": "r²SCAN+U+rVV10", "program": "dft", "energy_above_hull_meV_per_atom": 0, "magnetic_order": "ferromagnetic", "kind_of_order_is_decided_in_this_method": false}, "notes_on_the_results": {"notes": ["A separate calculation of its harmonic spectrum, by frozen waves, found no imaginary mode at its own wavevectors.", "The remaining notes are on the crystal's structure and ground state.", "The magnetic order is undecided, since the lowest states are too close to rank with confidence.", "The gap depends on the order: in r²SCAN+U+rVV10 and on the same k-points, another state, with opposed spins and no net moment, has a gap that is 0.25 eV wider.", "The gap in r²SCAN+U+rVV10 may be too narrow, but a U on Mo or W can also open a gap in a crystal that is really a metal."]}, "run_times": {"this_property": ["r²SCAN+U+rVV10 relaxation in a fixed cell, 7 runs (14 atoms, 216 k-points, spin-polarised): from 12 s (2 steps) to 22 s (6 steps) on 16 vCPUs (AMD EPYC), summing to 2.0 min.", "r²SCAN+U+rVV10 finite-difference Γ-point phonons with their ground state, 3 runs (14 atoms, 90 k-points, spin-polarised): 63 to 83 s each on 16 vCPUs (AMD EPYC), summing to 3.6 min.", "Together these used 89 vCPU-minutes."]}}